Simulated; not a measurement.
{"material": "amorphous Al₆₇P₂₅Si₈ oxide", "family": "silicate glasses and oxynitrides", "design": {"base": "Al", "second": "P", "second_percent": 25, "third": "Si", "third_percent": 8, "fourth": null, "fourth_percent": 0, "nitrogen": 0}, "nominal_atomic_percent": {"Al": 24.01, "O": 64.16, "P": 8.96, "Si": 2.87}, "method": "One cell of this glass, which learned potentials quenched from the melt and DFT then relaxed. One cell's values scatter about the glass's. Springs kept the hot anions from pairing. So fast a quench leaves more disorder than a real glass has, and the composition may really crystallise or unmix. VASP then calculated the cells in r²SCAN+rVV10 at one k-point, without spin. A cell counts as relaxed if no force is over 0.15 eV/Å. A learned potential proposes how the ions follow a strain or a field, and directions in which it slides are pinned. That can leave one cell's modulus a fifth too high. The moduli are Voigt's averages, an upper bound. Neighbours are counted within 1.32 times the cation's usual distance to its three nearest anions, and their means are over the cations. The mean bond length averages each kind of bond's median. The formation energy is from the elements' crystals and molecules, whose runs had their own cutoff and k-meshes, with no correction. The electrons' responses are plain r²SCAN's. The spectrum is of independent electrons on a finer mesh, with the empty bands raised by HSE06's shift. Tauc's line is fitted where α is 30,000 to 200,000 per cm, and no gap is given where it ends well below the cells' lowest transitions. The index is at 633 nm, from ε∞ in a finite field, with that spectrum's dispersion.", "check_against_measurements": {"summary": "Against measurements on dense films and bulk glasses of oxides and oxynitrides, this method's mean error, and its root-mean-square error in a change, were: density 1% low and 5% (45 cases); Young's modulus 18% low and 21% (29 cases); index 1% high and 3% (34 cases); dielectric constant κ 3% low and 37% (76 cases); Tauc gap 13% low and 23% (31 cases, and 1 with no value). Over amorphous materials of all sorts, they were 1% high and 2% for 50 bond lengths, and 1% high and 13% for 53 coordination numbers. No formation energy or thermal conductivity was compared.", "properties": {"density": {"bar": "met", "least_change_taken_as_resolved": "12%"}, "Young's modulus": {"bar": "missed, with an error in a change of 21% (23% among films), against a bar of 11% and 64% for predicting no change", "least_change_taken_as_resolved": "26%"}, "refractive index": {"bar": "missed, with an error in a change of 4.1% among films, against a bar of 3.5% and 19% for predicting no change", "least_change_taken_as_resolved": "7%"}, "dielectric constant κ": {"bar": "missed, with an error in a change of 37% (45% among films), against a bar of 15% and 90% for predicting no change", "least_change_taken_as_resolved": "45%"}, "Tauc gap": {"bar": "missed, with an error in a change of 23%, against a bar of 9% and 39% for predicting no change", "least_change_taken_as_resolved": "26%"}, "mean bond length": {"bar": "missed, with an error in a change of 2.7% among films, against a bar of 2% and 22% for predicting no change", "least_change_taken_as_resolved": "4%"}, "mean coordination number": {"bar": "missed, with an error in a change of 13% (15% among films), against a bar of 10% and 69% for predicting no change", "least_change_taken_as_resolved": "17%"}}}, "atoms_in_the_cell": {"Al": 23, "O": 63, "P": 9, "Si": 3}, "density_g_per_cm3": 2.642, "youngs_modulus_gpa": 86.993, "mean_coordination": 4.143, "mean_bond_length_angstrom": 1.703, "formation_energy_ev_per_atom": -2.939, "static_dielectric_constant": 5.195, "refractive_index": 1.554, "tauc_gap_ev": 6.3, "bulk_modulus_gpa": 53.072, "shear_modulus_gpa": 35.455, "electronic_dielectric_constant": 2.386, "hse06_gap_between_levels_at_gamma_ev": 5.166, "failures": [], "structure_from_the_learned_potential": {"cubic_cell_side_angstrom": 10.77, "positions_angstrom": {"Al": [[1.168, 8.589, 3.307], [10.408, 2.43, 3.365], [10.362, 5.006, 4.403], [5.987, 1.089, 8.424], [3.638, 7.554, 3.202], [8.078, 4.693, 9.711], [5.224, 0.831, 3.99], [10.757, 3.055, 9.54], [2.717, 3.282, 0.841], [6.237, 1.173, 0.314], [9.083, 8.611, 8.883], [2.906, 8.646, 6.138], [0.214, 2.421, 6.44], [6.288, 6.949, 1.669], [8.666, 9.91, 6.349], [2.51, 0.733, 2.64], [7.096, 5.66, 7.056], [4.893, 9.679, 1.443], [2.151, 8.832, 0.848], [0.196, 7.732, 6.174], [3.322, 0.634, 10.249], [10.708, 4.481, 0.99], [10.311, 5.233, 7.635]], "O": [[2.202, 0.944, 8.922], [2.281, 7.605, 2.088], [7.887, 7.879, 1.601], [1.743, 7.639, 6.882], [8.435, 8.107, 3.984], [4.926, 1.287, 9.835], [8.946, 0.092, 4.912], [2.584, 10.267, 6.7], [5.027, 10.606, 5.431], [1.535, 7.983, 10.185], [0.633, 5.918, 8.861], [2.012, 2.097, 6.401], [8.477, 0.309, 7.706], [3.508, 1.671, 4.127], [10.362, 3.247, 5.029], [7.431, 1.149, 9.687], [4.196, 3.939, 0.156], [4.991, 8.09, 2.235], [6.846, 0.109, 3.446], [5.476, 10.313, 7.863], [0.173, 8.631, 4.725], [2.855, 1.55, 0.961], [8.554, 5.103, 8.028], [8.8, 5.645, 3.931], [3.521, 9.773, 0.206], [9.539, 4.065, 10.431], [6.318, 10.358, 0.829], [0.494, 6.059, 0.586], [10.323, 4.019, 2.598], [4.253, 0.008, 2.663], [0.19, 0.79, 7.095], [8.957, 10.022, 2.521], [6.562, 3.868, 10.038], [4.328, 3.064, 6.316], [9.64, 8.636, 7.185], [7.612, 6.807, 5.841], [7.374, 8.309, 8.949], [6.112, 6.277, 8.402], [7.713, 6.253, 10.331], [1.123, 5.756, 3.807], [9.903, 7.513, 9.882], [5.998, 5.166, 1.391], [10.445, 5.934, 6.054], [4.67, 8.4, 6.477], [8.866, 1.638, 3.004], [1.595, 9.97, 2.143], [6.531, 4.46, 6.025], [7.026, 9.326, 6.19], [1.074, 1.585, 3.195], [6.103, 2.259, 4.592], [0.062, 3.534, 7.828], [6.034, 2.626, 1.29], [9.866, 1.596, 9.488], [3.667, 5.86, 3.703], [2.421, 4.215, 2.289], [2.81, 8.544, 4.361], [10.355, 8.032, 2.253], [2.422, 3.995, 4.785], [9.229, 10.072, 9.846], [1.141, 3.453, 0.036], [6.534, 6.548, 3.503], [6.523, 2.214, 7.297], [5.679, 7.465, 10.681]], "P": [[8.319, 0.322, 3.531], [2.429, 4.993, 3.601], [8.806, 0.581, 9.167], [0.494, 6.874, 10.067], [5.559, 9.647, 6.472], [6.66, 7.113, 9.583], [8.944, 8.45, 2.51], [5.684, 3.948, 0.551], [7.768, 6.681, 4.34]], "Si": [[1.791, 0.642, 7.382], [5.947, 2.98, 6.0], [3.154, 2.643, 5.341]]}}, "structure_relaxed_by_dft": {"cubic_cell_side_angstrom": 10.777, "positions_angstrom": {"Al": [[1.166, 8.607, 3.31], [10.418, 2.431, 3.368], [10.368, 5.002, 4.398], [6.006, 1.078, 8.421], [3.637, 7.553, 3.202], [8.084, 4.704, 9.712], [5.224, 0.837, 3.983], [10.762, 3.067, 9.546], [2.715, 3.288, 0.845], [6.243, 1.167, 0.305], [9.096, 8.631, 8.896], [2.907, 8.65, 6.138], [0.203, 2.425, 6.455], [6.291, 6.95, 1.672], [8.668, 9.899, 6.348], [2.516, 0.737, 2.638], [7.09, 5.673, 7.067], [4.906, 9.683, 1.449], [2.158, 8.838, 0.848], [0.191, 7.739, 6.171], [3.328, 0.633, 10.254], [10.707, 4.48, 0.992], [10.318, 5.248, 7.637]], "O": [[2.206, 0.93, 8.928], [2.277, 7.61, 2.089], [7.896, 7.876, 1.611], [1.736, 7.653, 6.883], [8.441, 8.103, 3.993], [4.936, 1.275, 9.828], [8.937, 0.091, 4.921], [2.589, 10.277, 6.687], [5.043, 10.628, 5.43], [1.531, 7.981, 10.206], [0.605, 5.934, 8.879], [1.998, 2.092, 6.404], [8.478, 0.272, 7.715], [3.5, 1.66, 4.129], [10.373, 3.245, 5.033], [7.435, 1.133, 9.683], [4.197, 3.938, 0.158], [4.994, 8.094, 2.241], [6.85, 0.124, 3.453], [5.485, 10.316, 7.854], [0.17, 8.649, 4.727], [2.868, 1.551, 0.957], [8.557, 5.121, 8.029], [8.807, 5.648, 3.942], [3.531, 9.78, 0.21], [9.54, 4.071, 10.44], [6.33, 10.362, 0.833], [0.478, 6.061, 0.593], [10.334, 4.023, 2.608], [4.262, 0.012, 2.658], [0.181, 0.787, 7.107], [8.948, 10.018, 2.54], [6.561, 3.889, 10.031], [4.334, 2.995, 6.35], [9.639, 8.627, 7.188], [7.594, 6.803, 5.835], [7.387, 8.345, 8.991], [6.128, 6.325, 8.407], [7.725, 6.265, 10.334], [1.132, 5.74, 3.822], [9.908, 7.543, 9.911], [5.998, 5.171, 1.378], [10.451, 5.943, 6.051], [4.674, 8.417, 6.458], [8.881, 1.626, 3.004], [1.604, 9.979, 2.142], [6.499, 4.461, 6.064], [7.027, 9.325, 6.183], [1.079, 1.592, 3.184], [6.082, 2.284, 4.57], [0.054, 3.547, 7.833], [6.044, 2.63, 1.267], [9.841, 1.63, 9.463], [3.665, 5.866, 3.704], [2.437, 4.206, 2.304], [2.811, 8.544, 4.362], [10.361, 8.044, 2.259], [2.46, 3.997, 4.801], [9.271, 10.097, 9.852], [1.135, 3.457, 0.042], [6.543, 6.549, 3.502], [6.568, 2.175, 7.27], [5.693, 7.478, 10.695]], "P": [[8.321, 0.321, 3.538], [2.438, 4.984, 3.612], [8.815, 0.582, 9.164], [0.478, 6.883, 10.09], [5.566, 9.658, 6.461], [6.678, 7.136, 9.6], [8.95, 8.449, 2.521], [5.685, 3.955, 0.538], [7.772, 6.679, 4.343]], "Si": [[1.789, 0.635, 7.383], [5.951, 2.968, 6.004], [3.155, 2.627, 5.355]]}}, "run_times": ["melt and quench on the learned potential PET-MAD-S 1.6 (with VASP's single points, to correct its pressure), 6 runs (98 to 103 atoms): 5,838 to 14,117 s each on 4 vCPUs (AMD EPYC).", "r²SCAN+rVV10 relaxation in VASP, 6 runs (98 to 103 atoms): 245 to 427 s each on 16 vCPUs (AMD EPYC, Intel Xeon).", "r²SCAN response to a field in VASP, 4 runs (98 to 103 atoms): 1,144 to 2,080 s each on 16 vCPUs (AMD EPYC).", "r²SCAN+rVV10 force constants in VASP, 4 runs (98 to 103 atoms): 363 to 634 s each on 16 vCPUs (AMD EPYC, Intel Xeon).", "r²SCAN+rVV10 elastic constants in VASP, 6 runs (98 to 103 atoms): 740 to 1,121 s each on 16 vCPUs (AMD EPYC).", "HSE06 levels in VASP, 4 runs (98 to 103 atoms): 85 to 112 s each on 16 vCPUs (AMD EPYC, Intel Xeon).", "r²SCAN optical spectrum in VASP, 4 runs (98 to 103 atoms): 287 to 787 s each on 16 vCPUs (AMD EPYC, Intel Xeon).", "r²SCAN response to a field in VASP (again, by damped steps, as the Born charges had missed their sum rule) (98 atoms): 1,720 s on 16 vCPUs (AMD EPYC)."]}